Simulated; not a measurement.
{"formula": "Ba3In2P4", "space_group": "C2/c", "property": "point defect", "of": {"defect": "Er on In's site"}, "method": {"name": "HSE06 supercell at one k-point, with the atoms held where r²SCAN+rVV10 left them after a search in PBEsol, and corrected for its size, with the 4f electrons of Er held in the core, as many as Er³⁺ has", "program": "VASP 6.6.1, with our DFT code for the band gap and the permittivities, and pydefect 0.10.1 for the correction", "known_error": "This sort of defect wasn't checked systematically, but donors' levels deeper than 0.1 eV were 0.3 eV from measured ones on average, and anion vacancies' 0.5 eV; any level at which the 4f shell of Er gains or loses an electron is missing, and so is any charge that needs one."}, "notes": ["Charges from +2 to −2 were calculated, in a supercell of 54 atoms whose images lie 10.9 Å apart. There, at one mean-value k-point, away from Γ, VASP relaxed 17 defect structures with PBEsol, and then, with r²SCAN+rVV10, the best at each charge that the defect held. A relaxation stops, often at its first step in the second functional, once it is predicted to gain under 4 meV more in the first or 8 meV in the second, and that gain is counted. One that runs out of steps may have up to 50 meV left. The size correction (after Kumagai and Oba) uses a static permittivity of 16 to 21 by axis.", "The 4f electrons of Er are held in the core, so any band edge, level or trapping that they would bring is left out.", "An electron that might trap itself beside it wasn't sought. Only the nearest neighbours are listed, so longer bonds may be left out.", "The remaining notes are on the crystal's structure and ground state.", "The gap in r²SCAN+rVV10 is typically 20 to 30% too narrow, by our tests."], "caution": "The crystal's structure or ground state is in some doubt; see the notes after the results.", "structure": {"cell": {"a": 14.012, "b": 10.871, "c": 7.07, "beta": 90.14}, "sites": [["Ba", "4e", 0, 0.0989, 0.25], ["Ba", "8f", 0.1225, 0.3705, 0.5438], ["In", "8f", 0.2037, 0.1224, 0.9158], ["P", "8f", 0.1162, 0.3253, 0.027], ["P", "8f", 0.1581, 0.0854, 0.568]], "relaxed_in": "r²SCAN+rVV10", "starting_structure": "a calculated one from the Materials Project"}, "values": {"host_band_gap_eV": 1.82, "stable_charges": [0], "transition_levels": []}, "ground_state": {"method": "r²SCAN+rVV10", "program": "our DFT code", "energy_above_hull_meV_per_atom": 0, "magnetic_order": "none"}, "notes_on_the_results": {"notes": ["VASP then ran HSE06 on four of the defect's structures and on the perfect cell, with the atoms held. Those are the states that were stable in r²SCAN or might become so, and the hybrid hasn't tested any other charge. The valence-band top is the perfect cell's highest level, moved by r²SCAN's step from its k-point to the true top, and the gap of 1.8 eV is HSE06's by our DFT code.", "The defect is neutral at every Fermi level, with no level found in the gap. No positive state was found to be stable in the gap (though the crossing (+2/0) lies only 0.17 eV inside the valence band). No negative state was found to be stable in the gap (though the crossing (0/−1) lies only 0.08 eV inside the conduction band).", "Counting from the valence-band top, the study from r²SCAN+rVV10's energies, in the same gap, has no level in the gap.", "At a charge of 0, it has 4 P at 2.65 to 2.69 Å and 1 In at 3.19 Å, where In had 4 P at 2.57 to 2.64 Å and 1 In at 3.28 Å.", "The remaining notes are on the crystal's structure and ground state.", "Learned potentials relaxed some other structures of this formula and put them higher, and DFT didn't calculate them, so one may still be lower."]}, "run_times": {"this_property": ["Our DFT code, r²SCAN single point (18 atoms, 24 k-points): 9 s on 4 vCPUs (AMD EPYC).", "Our DFT code, r²SCAN single point (18 atoms, 90 k-points): 9 s on 16 vCPUs (AMD EPYC).", "Our DFT code, r²SCAN single point with band energies, 3 runs (18 atoms, 24 k-points): from 9 s (bands at 15 k-points) to 17 s (bands at 58 k-points) on 16 vCPUs (AMD EPYC), summing to 36 s.", "Our DFT code, HSE06 single point with band energies (18 atoms, 30 k-points, bands at 3 k-points): 4.6 min on 32 vCPUs (AMD EPYC).", "Our DFT code, r²SCAN single point with band energies (18 atoms, 36 k-points, bands at 4 k-points): 23 s on 4 vCPUs (AMD EPYC).", "Our DFT code, r²SCAN DFPT Γ-point phonons, permittivity and Born charges with their ground state (18 atoms, 30 k-points, further k-points of its own for the field's response): 2.4 min on 16 vCPUs (AMD EPYC).", "pydefect, finite-size charge corrections, 19 runs: 2 to 4 s each on 4 vCPUs, summing to 44 s.", "Its runs, timed or not, include those on the perfect crystal, and the semilocal search for the defect's structures."]}}